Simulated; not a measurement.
{"formula": "K2MgZr2S6", "space_group": "C2/m", "property": "spin–orbit splittings at the band edges", "method": {"name": "r²SCAN with spin–orbit coupling", "program": "dft", "known_error": "In our tests on 11 semiconductors with no atom heavier than tellurium, r²SCAN's split-off energies were typically 5% under the measured ones (in Carrier and Wei, arXiv:cond-mat/0403409), while its gaps are usually too narrow, and its spin splittings have had only one test against measurement (Sakano et al., arXiv:1205.3005)."}, "notes": ["The bands, and so the gap, were made self-consistent with spin–orbit coupling, with no atom moved.", "The crystal has an inversion, which with time reversal keeps every level twofold, so no band's spins are split.", "Coordinates of k are in the reciprocal axes of the conventional cell.", "The remaining notes are on the crystal's structure and ground state.", "The gap in r²SCAN+rVV10 is typically 20 to 30% too narrow, by our tests."], "values": {"r²SCAN_gap_without_the_coupling_eV": 1.95, "r²SCAN_gap_with_the_coupling_eV": 1.91, "valence_top_at": "Γ", "conduction_bottom_at": "zone-boundary point k = (0, 1, 0)", "valence_spin_splitting_meV": 0, "valence_spin_splitting_coefficient_α_eV_Å": 0, "conduction_spin_splitting_meV": 0, "conduction_spin_splitting_coefficient_α_eV_Å": 0}, "structure": {"cell": {"a": 6.472, "b": 11.231, "c": 7.705, "beta": 105.94}, "sites": [["K", "4g", 0, 0.1643, 0], ["Mg", "2c", 0, 0, 0.5], ["Zr", "4h", 0, 0.3334, 0.5], ["S", "4i", 0.277, 0, 0.3071], ["S", "8j", 0.2329, 0.1696, 0.693]], "relaxed_in": "r²SCAN+rVV10", "starting_structure": "a calculated one from the Alexandria database"}, "ground_state": {"method": "r²SCAN+rVV10", "program": "dft", "energy_above_hull_meV_per_atom": 0, "magnetic_order": "none"}, "notes_on_the_results": {"notes": ["Without the coupling, neither edge is a threefold level that lies clear of the other bands, so no split-off energy is given."]}, "run_times": {"this_property": ["r²SCAN single point, 2 runs (11 atoms): 11 s (40 k-points) and 22 s (180 k-points) on 4 vCPUs.", "r²SCAN single point with band energies (11 atoms, 40 k-points, bands at 108 k-points): 9 s on 16 vCPUs (AMD EPYC).", "r²SCAN single point with band energies (11 atoms, 40 k-points, bands at 45 k-points): 10 s on 4 vCPUs (AMD EPYC).", "r²SCAN+SOC single point with band energies (11 atoms, 40 k-points, with a search for the band edges over many further k-points): 12 s on 16 vCPUs (AMD EPYC).", "Together these used 8.5 vCPU-minutes."]}}